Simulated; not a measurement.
{"formula": "La2Cu3AuGe4", "space_group": "P-4m2", "property": "optical response and colour of a metal", "method": {"name": "r²SCAN", "program": "dft", "known_error": "In our tests on 21 metals, its reflectance near 633 nm missed the measured one by 4 percentage points in the median, but by 19 to 28 in copper, TiN and AuAl₂, and in an earlier test by 38 in VN."}, "notes": ["The spectrum is that of independent particles, without local fields or spin–orbit coupling. The free electrons' damping isn't calculated, but taken as 0.1 eV. The transitions between bands are smeared by 0.1 eV, and their lifetimes, which would smooth peaks and dips, are left out.", "A reflectance is a flat surface's at normal incidence, and the colour is that of its mirror reflection in daylight. They and ε are means over polarisations. The film is free-standing and has that mean ε, and the sunlight is AM1.5G. The sphere is far smaller than the wavelength, and a value for a range is a mean over photon energy. The dip is the lowest clear local minimum from 390 to 750 nm, and its place is only rough.", "r²SCAN puts the filled d bands of Cu too high, so any transitions from them begin too low, in a true metal by some tenths of an eV. r²SCAN misplaces the f levels of La, so the transitions from or to them are unreliable.", "The lowest plasmon is taken as the first energy at which ε₁ rises through zero with an ε₂ under 2, or under 5 if that zero is sharp. The strongest peak of energy loss can lie far higher. Over 8 eV ε₁ often grazes zero, so the plasmon can be many eV wide, and another zero could have counted. Its energy hasn't been tested against measurement."], "values": {"unscreened_plasma_energy_of_free_electrons_eV": 4.21, "least_unscreened_plasma_energy_over_polarisations_eV": 3.55, "polarisation_of_plasmon_and_onset": "across c", "lowest_plasmon_eV": 14.27, "interband_onset_eV": null, "reflectance_percent": {"450 nm": 51, "550 nm": 53, "633 nm": 51, "650 nm": 50}, "permittivity_at_633_nm": {"ε1": 3.0, "ε2": 20}, "dip_in_reflectance": {"wavelength_nm": 740, "reflectance_percent": 48}, "interband_ε2": {"0.5 eV": 76, "0.75 eV": 45, "1 eV": 27, "1.25 eV": 18, "1.5 eV": 15, "2 eV": 20, "3 eV": 13, "5 eV": 7.4}, "colour_CIELAB": {"L*": 78, "a*": -2, "b*": 1, "C*": 3}, "sunlight_absorbed_by_an_opaque_piece_percent": 42, "daylight_through_a_10_nm_film_percent": 23, "width_of_hyperbolic_range_eV": 0.0, "absorption_of_a_small_sphere_in_water_um2_per_um3": {"400 to 700 nm": 15, "700 to 1350 nm": 7.2}, "mean_interband_ε2_from_800_to_2500_nm": 33}, "structure": {"cell": {"a": 4.323, "c": 10.061}, "sites": [["La", "2g", 0, 0.5, 0.2549], ["Cu", "1a", 0, 0, 0], ["Cu", "2g", 0, 0.5, 0.6208], ["Au", "1b", 0.5, 0.5, 0], ["Ge", "1c", 0.5, 0.5, 0.5], ["Ge", "1d", 0, 0, 0.5], ["Ge", "2g", 0, 0.5, 0.8613]], "relaxed_in": "r²SCAN", "starting_structure": "a calculated one from the Alexandria database"}, "ground_state": {"method": "r²SCAN", "program": "dft", "energy_above_hull_meV_per_atom": 25, "magnetic_order": "none"}, "notes_on_the_results": {"notes": ["The free electrons' plasma energy is 4.21 eV (4.5 across c and 3.6 along c). The plasmon is given for light polarised across c, where the crystal conducts best. That polarisation's ε₁ first rises through zero at 1.60 eV, but with an ε₂ of 18 that is too damped to count as a plasmon. The lowest zero that is sharp, or has little loss, is the plasmon at 14.27 eV.", "Up to 8 eV, the mean ε₂ of the transitions between bands has a local peak of 20 at 2.1 eV. For light polarised across c, the ε₂ of the transitions between bands is already over 1 at 0.3 eV, the lowest energy that is looked at, so no onset is given. A clear window, in which it stays under 1 just above the plasmon, is looked for only where the plasmon lies under 5 eV.", "At 633 nm, depending on the polarisation, it reflects 54% across c and 45% along c, a contrast of 9 points.", "Between 0.5 and 5 eV, a small sphere of it in water absorbs with its most prominent peak at 1.56 eV, where its cross-section for each volume is 11 μm² per μm³ and ε is −0.55 + 11i for the polarisation that absorbs most. By 5 eV that cross-section has risen further, to 68. The sphere's plasmon needs ε₁ near −3.5 and a small ε₂.", "From 2.11 eV to 3.49 eV, ε₁ is negative for one polarisation and positive for another. But to count as hyperbolic it has to be larger in size than ε₂ in both, and no such range is 0.05 eV wide. Within that stretch it comes nearest at 2.72 eV, where ε is −4.0 + 15i across c and 2.4 + 14i along c."]}, "run_times": {"this_property": ["r²SCAN single point with independent-particle optics (10 atoms, 294 k-points, 147-point k-mesh for the optics, 157 bands, k·p interpolation between the k-points): 1.9 min on 4 vCPUs (AMD EPYC)."]}}